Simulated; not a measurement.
{"material": "amorphous Hf₅₀Al₁₈Si₁₈Zr₁₄ oxynitride with 44% N", "family": "amorphous high-κ oxides", "design": {"base": "Hf", "second": "Al", "second_percent": 18, "third": "Zr", "third_percent": 14, "fourth": "Si", "fourth_percent": 18, "nitrogen": 44}, "nominal_atomic_percent": {"Al": 7.02, "Hf": 19.49, "N": 26.85, "O": 34.17, "Si": 7.02, "Zr": 5.46}, "method": "One cell of this glass, which learned potentials quenched from the melt and DFT then relaxed. One cell's values scatter about the glass's. Springs kept the hot anions from pairing. So fast a quench leaves more disorder than a real glass has, and the composition may really crystallise or unmix. VASP then calculated the cells in r²SCAN+rVV10 at one k-point, without spin. A cell counts as relaxed if no force is over 0.15 eV/Å. A learned potential proposes how the ions follow a strain or a field, and directions in which it slides are pinned. That can leave one cell's modulus a fifth too high. The moduli are Voigt's averages, an upper bound. Neighbours are counted within 1.32 times the cation's usual distance to its three nearest anions, and their means are over the cations. The mean bond length averages each kind of bond's median. The formation energy is from the elements' crystals and molecules, whose runs had their own cutoff and k-meshes, with no correction. The electrons' responses are plain r²SCAN's. The spectrum is of independent electrons on a finer mesh, with the empty bands raised by HSE06's shift. Tauc's line is fitted where α is 30,000 to 200,000 per cm, and no gap is given where it ends well below the cells' lowest transitions. The index is at 633 nm, from ε∞ in a finite field, with that spectrum's dispersion.", "check_against_measurements": {"summary": "Against measurements on dense films and bulk glasses of oxides and oxynitrides, this method's mean error, and its root-mean-square error in a change, were: density 1% low and 5% (45 cases); Young's modulus 18% low and 21% (29 cases); index 1% high and 3% (34 cases); dielectric constant κ 3% low and 37% (76 cases); Tauc gap 13% low and 23% (31 cases, and 1 with no value). Over amorphous materials of all sorts, they were 1% high and 2% for 50 bond lengths, and 1% high and 13% for 53 coordination numbers. No formation energy or thermal conductivity was compared.", "properties": {"density": {"bar": "met", "least_change_taken_as_resolved": "12%"}, "Young's modulus": {"bar": "missed, with an error in a change of 21% (23% among films), against a bar of 11% and 64% for predicting no change", "least_change_taken_as_resolved": "26%"}, "refractive index": {"bar": "missed, with an error in a change of 4.1% among films, against a bar of 3.5% and 19% for predicting no change", "least_change_taken_as_resolved": "7%"}, "dielectric constant κ": {"bar": "missed, with an error in a change of 37% (45% among films), against a bar of 15% and 90% for predicting no change", "least_change_taken_as_resolved": "57%"}, "Tauc gap": {"bar": "missed, with an error in a change of 23%, against a bar of 9% and 39% for predicting no change", "least_change_taken_as_resolved": "26%"}, "mean bond length": {"bar": "missed, with an error in a change of 2.7% among films, against a bar of 2% and 22% for predicting no change", "least_change_taken_as_resolved": "4%"}, "mean coordination number": {"bar": "missed, with an error in a change of 13% (15% among films), against a bar of 10% and 69% for predicting no change", "least_change_taken_as_resolved": "17%"}}}, "atoms_in_the_cell": {"Al": 7, "Hf": 20, "N": 27, "O": 36, "Si": 7, "Zr": 6}, "density_g_per_cm3": 7.274, "youngs_modulus_gpa": 158.365, "mean_coordination": 5.375, "mean_bond_length_angstrom": 2.048, "formation_energy_ev_per_atom": -2.594, "bulk_modulus_gpa": 135.808, "shear_modulus_gpa": 60.646, "failures": [], "structure_from_the_learned_potential": {"cubic_cell_side_angstrom": 10.791, "positions_angstrom": {"Al": [[8.156, 2.571, 7.066], [2.524, 0.653, 9.371], [1.887, 9.033, 5.194], [3.717, 3.661, 1.107], [10.653, 6.665, 8.827], [9.072, 4.442, 0.051], [6.301, 5.002, 5.592]], "Hf": [[7.421, 10.474, 6.274], [3.816, 0.976, 4.491], [5.154, 7.997, 0.635], [9.392, 4.801, 4.218], [5.171, 8.236, 4.796], [2.536, 8.561, 8.389], [9.487, 8.086, 5.703], [7.602, 10.34, 9.55], [3.54, 5.863, 6.517], [10.669, 0.274, 7.155], [0.521, 9.787, 0.096], [0.134, 2.316, 9.839], [5.687, 0.764, 1.881], [8.038, 7.001, 0.216], [0.126, 7.586, 2.72], [6.488, 2.65, 10.081], [3.235, 6.138, 3.382], [3.15, 9.437, 2.459], [2.428, 6.641, 0.086], [1.783, 3.375, 5.676]], "N": [[4.371, 8.453, 6.786], [7.284, 8.661, 5.263], [2.519, 5.098, 4.921], [6.866, 0.814, 0.099], [6.342, 9.684, 7.994], [10.64, 4.233, 5.713], [9.479, 10.181, 5.475], [1.049, 9.298, 1.997], [3.443, 7.519, 1.558], [7.322, 4.303, 4.095], [9.225, 6.824, 4.019], [4.774, 2.991, 9.116], [1.294, 5.978, 1.926], [8.302, 4.494, 7.037], [0.295, 1.08, 0.713], [9.903, 2.463, 7.886], [3.03, 4.139, 7.458], [4.062, 7.607, 9.591], [8.102, 1.729, 5.269], [6.33, 7.609, 2.552], [10.048, 0.955, 3.123], [5.135, 6.138, 4.616], [5.854, 5.743, 7.328], [2.169, 2.412, 9.552], [3.105, 8.037, 4.178], [1.068, 7.778, 9.771], [5.321, 0.383, 6.08]], "O": [[2.167, 10.504, 4.21], [7.469, 10.45, 2.428], [4.829, 9.876, 1.122], [7.518, 4.412, 9.594], [7.581, 2.211, 2.492], [1.437, 9.64, 6.829], [0.177, 1.49, 5.587], [4.843, 10.006, 3.701], [9.603, 6.124, 10.217], [0.728, 0.314, 8.979], [5.536, 1.924, 3.746], [4.425, 4.85, 2.213], [2.127, 6.976, 7.314], [0.086, 4.969, 8.372], [2.068, 3.304, 1.685], [8.232, 5.244, 1.434], [9.26, 10.129, 10.688], [2.275, 2.371, 4.01], [2.477, 10.039, 10.404], [0.086, 4.094, 0.252], [6.944, 1.827, 8.127], [5.868, 3.326, 5.944], [8.849, 2.652, 10.774], [6.88, 8.599, 10.35], [9.913, 7.531, 7.493], [7.631, 6.793, 8.811], [0.465, 8.161, 4.667], [9.226, 8.016, 1.609], [5.128, 2.616, 0.939], [3.678, 10.655, 8.253], [8.816, 10.623, 7.895], [10.524, 3.914, 2.834], [3.178, 4.729, 10.419], [3.403, 0.793, 2.287], [6.15, 6.18, 0.433], [3.089, 1.761, 6.259]], "Si": [[4.849, 10.064, 7.256], [7.313, 5.302, 8.183], [9.651, 0.936, 4.718], [10.046, 4.13, 7.276], [0.805, 4.355, 1.713], [3.211, 3.652, 9.077], [7.065, 2.561, 4.022]], "Zr": [[5.763, 7.662, 8.372], [1.248, 1.219, 2.584], [4.835, 2.29, 7.191], [6.36, 5.526, 2.501], [8.916, 1.012, 1.374], [7.865, 8.656, 3.153]]}}, "structure_relaxed_by_dft": {"cubic_cell_side_angstrom": 10.76, "positions_angstrom": {"Al": [[7.895, 2.617, 6.935], [2.482, 0.683, 9.312], [1.857, 9.044, 5.163], [3.751, 3.678, 1.109], [0.088, 6.52, 8.681], [9.074, 4.451, 0.046], [6.274, 4.964, 5.633]], "Hf": [[7.392, 10.425, 6.244], [3.798, 0.998, 4.458], [5.174, 8.006, 0.672], [9.375, 4.79, 4.14], [5.174, 8.202, 4.745], [2.502, 8.587, 8.43], [9.48, 8.031, 5.693], [7.536, 10.349, 9.48], [3.468, 5.915, 6.565], [10.58, 0.305, 7.128], [0.482, 9.76, 0.076], [0.101, 2.36, 9.726], [5.667, 0.764, 1.898], [8.1, 6.992, 0.144], [0.134, 7.588, 2.683], [6.504, 2.637, 10.091], [3.216, 6.116, 3.411], [3.137, 9.426, 2.45], [2.452, 6.649, 0.1], [1.757, 3.378, 5.653]], "N": [[4.255, 8.373, 6.817], [7.248, 8.6, 5.284], [2.425, 5.177, 4.994], [6.86, 0.812, 0.148], [6.263, 9.651, 7.963], [10.557, 4.197, 5.667], [9.438, 10.142, 5.419], [1.05, 9.296, 1.976], [3.456, 7.499, 1.594], [7.295, 4.296, 4.114], [9.182, 6.823, 3.969], [4.768, 2.916, 9.117], [1.306, 5.964, 1.951], [8.278, 4.497, 7.063], [0.296, 1.126, 0.668], [9.792, 2.352, 7.785], [3.139, 4.105, 7.409], [4.05, 7.594, 9.614], [8.075, 1.699, 5.19], [6.236, 7.652, 2.669], [10.024, 0.937, 3.068], [5.095, 6.085, 4.648], [5.825, 5.735, 7.335], [2.138, 2.438, 9.451], [3.095, 8.039, 4.176], [1.039, 7.771, 9.815], [5.267, 0.344, 6.037]], "O": [[2.169, 10.498, 4.198], [7.446, 10.448, 2.472], [4.786, 9.883, 1.098], [7.467, 4.446, 9.613], [7.574, 2.259, 2.435], [1.398, 9.562, 6.821], [0.198, 1.469, 5.522], [4.838, 10.015, 3.665], [9.63, 6.074, 10.089], [0.69, 0.347, 8.939], [5.528, 1.978, 3.762], [4.43, 4.866, 2.224], [1.981, 6.809, 7.596], [0.129, 4.724, 8.375], [2.104, 3.307, 1.648], [8.285, 5.265, 1.453], [9.216, 10.138, 10.615], [2.288, 2.434, 3.982], [2.44, 9.982, 10.275], [0.105, 4.087, 0.253], [6.958, 1.699, 8.179], [6.113, 3.242, 6.157], [8.826, 2.668, 10.678], [6.879, 8.596, 10.324], [9.946, 7.312, 7.401], [7.615, 6.815, 8.779], [0.457, 8.152, 4.619], [9.204, 8.025, 1.568], [5.158, 2.642, 0.964], [3.637, 10.666, 8.19], [8.788, 10.415, 7.836], [10.546, 3.84, 2.826], [3.209, 4.728, 10.385], [3.389, 0.823, 2.272], [6.198, 6.212, 0.506], [3.067, 1.778, 6.222]], "Si": [[4.781, 9.999, 7.207], [7.291, 5.31, 8.185], [9.625, 0.917, 4.661], [9.966, 4.018, 7.229], [0.831, 4.345, 1.699], [3.233, 3.647, 9.053], [7.081, 2.562, 3.969]], "Zr": [[5.728, 7.642, 8.373], [1.242, 1.275, 2.53], [4.792, 2.236, 7.215], [6.352, 5.557, 2.534], [8.894, 1.023, 1.324], [7.857, 8.648, 3.165]]}}, "run_times": ["melt and quench on the learned potential PET-MAD-S 1.6 (with VASP's single points, to correct its pressure), 6 runs (100 to 103 atoms): 6,364 to 9,401 s each on 4 vCPUs (AMD EPYC).", "r²SCAN+rVV10 relaxation in VASP, 6 runs (100 to 103 atoms): 352 to 810 s each on 16 vCPUs (AMD EPYC, Intel Xeon).", "r²SCAN response to a field in VASP, 4 runs (100 atoms): 1,444 to 1,618 s each on 16 vCPUs (AMD EPYC).", "r²SCAN+rVV10 force constants in VASP, 4 runs (100 atoms): 564 to 887 s each on 16 vCPUs (AMD EPYC, Intel Xeon).", "r²SCAN+rVV10 elastic constants in VASP, 6 runs (100 to 103 atoms): 844 to 1,278 s each on 16 vCPUs (AMD EPYC, Intel Xeon).", "HSE06 levels in VASP, 4 runs (100 atoms): 201 to 296 s each on 16 vCPUs (AMD EPYC).", "r²SCAN optical spectrum in VASP, 4 runs (100 atoms): 630 to 941 s each on 16 vCPUs (AMD EPYC, Intel Xeon)."]}